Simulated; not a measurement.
{"formula": "Ba6Co7F26", "space_group": "Cm", "property": "band gap and magnetic moments under pressure", "method": {"name": "r²SCAN+U (U = 2.3 eV on Co), from cells of slightly less and more volume with the shape and atoms relaxed, at 0 K", "program": "dft", "known_error": "In our tests of r²SCAN on nine mostly stiff crystals without moments, the gap's dE/d ln V was on average 1.0 eV from the measured one and its dE/dP 7 meV per GPa, though a soft crystal's error per GPa can be many times that, and those tests say nothing of a magnet's slopes."}, "notes": ["The remaining notes are on the crystal's structure and ground state.", "The crystal's structure is within 0.1 Å of space group C2/m.", "In our tests on five chlorides and bromides, the gap in r²SCAN with a U was up to 1.5 eV too narrow. We have tested no fluoride, whose gap may be several eV too narrow.", "r²SCAN+U can choose the wrong magnetic order, or give one to a crystal that really has none.", "With a U, an order of the d orbitals can distort a crystal far more than it really does."], "caution": "Some of these results are doubtful; see the notes after them.", "structure": {"cell": {"a": 19.287, "b": 5.968, "c": 12.313, "beta": 128.69}, "sites": [["Ba", "2a", 0, 0, 0], ["Ba", "2a", 0.0155, 0, 0.4922], ["Ba", "2a", 0.2111, 0, 0.4419], ["Ba", "2a", 0.5048, 0, 0.7488], ["Ba", "2a", 0.7006, 0, 0.7001], ["Ba", "2a", 0.716, 0, 0.1923], ["Co", "2a", 0.1319, 0, 0.8824], ["Co", "2a", 0.3428, 0, 0.8146], ["Co", "2a", 0.3732, 0, 0.3763], ["Co", "2a", 0.5837, 0, 0.3126], ["Co", "2a", 0.8581, 0, 0.596], ["Co", "4b", 0.3579, 0.255, 0.095], ["F", "2a", 0.2128, 0, 0.6733], ["F", "2a", 0.2436, 0, 0.2645], ["F", "2a", 0.2674, 0, 0.0103], ["F", "2a", 0.4483, 0, 0.1772], ["F", "2a", 0.4722, 0, 0.9257], ["F", "2a", 0.5033, 0, 0.5173], ["F", "2a", 0.7279, 0, 0.4372], ["F", "2a", 0.7652, 0, 0.0143], ["F", "2a", 0.9506, 0, 0.1766], ["F", "2a", 0.988, 0, 0.7573], ["F", "4b", 0.1003, 0.2617, 0.2132], ["F", "4b", 0.1038, 0.2665, 0.4471], ["F", "4b", 0.1122, 0.2306, 0.7441], ["F", "4b", 0.1155, 0.2414, 0.9776], ["F", "4b", 0.3395, 0.251, 0.6887], ["F", "4b", 0.3466, 0.2675, 0.9193], ["F", "4b", 0.3693, 0.2664, 0.271], ["F", "4b", 0.3766, 0.2523, 0.502]], "relaxed_in": "r²SCAN+U (U = 2.3 eV on Co)", "starting_structure": "a guess, made by putting other elements into another crystal's structure, and relaxing or resizing it with learned potentials"}, "values": {"gap_slope_with_pressure_meV_per_GPa": -28.7, "gap_slope_with_log_volume_eV": 2.04, "least_direct_gap_slope_with_log_volume_eV": 3.06, "log_moment_slope_with_log_volume": 0.02, "hydrostatic_bulk_modulus_GPa": 71.0}, "ground_state": {"method": "r²SCAN+U", "program": "dft", "energy_above_hull_meV_per_atom": 2, "band_gap_eV": 3.58, "magnetic_order": "ferrimagnetic"}, "notes_on_the_results": {"notes": ["With 2% less and more volume (steps of 0.02 in ln V), and the shape and atoms relaxed, in the same magnetic order, the pressure changes by +1.49 and −1.35 GPa, which is a bulk modulus of 71.0 GPa. Each 1% of volume changes a by 0.37%, b by 0.26% and c by 0.30%, and the angles too.", "The r²SCAN+U gap changes by −41 meV when squeezed and by +40 meV when stretched, so dE/d ln V is 2.04 eV and dE/dP is −28.7 meV per GPa.", "The least direct gap changes by −63 meV when squeezed and by +59 meV when stretched, so its dE/d ln V is 3.06 eV and its dE/dP is −43.1 meV per GPa.", "The integral of the spin density's size, which is 0.53 μB per atom, changes by −0.05% when squeezed and by +0.05% when stretched, so d ln m/d ln V is 0.02. The net moment doesn't change.", "Its elastic constants didn't settle whether the structure is mechanically stable, and these results are for it with its symmetry kept.", "The remaining notes are on the crystal's structure and ground state.", "The crystal's relaxation began in space group Immm with 39 atoms in the primitive cell, and didn't keep that symmetry."]}, "run_times": {"this_property": ["r²SCAN+U relaxation in a fixed cell, 9 runs (39 atoms, 81 k-points, spin-polarised): from 5.1 min to 12 min (both of those: 5 steps) on 16 vCPUs, summing to 84 min.", "r²SCAN+U single point with band energies, 3 runs (39 atoms, 81 k-points, bands at 39 k-points, spin-polarised): 2.5 to 4.0 min each on 16 vCPUs, summing to 9.9 min.", "Together these used 25 vCPU-hours."]}}